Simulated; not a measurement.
{"material": "amorphous Si₅₀Se₅₀", "nominal_atomic_percent": {"Se": 50.0, "Si": 50.0}, "how_its_cells_were_made": "A learned potential (a NEP) cooled 6 melts of about 100 atoms (starting temperature 1200 K) at 0.7 K/ps, under 0.3 GPa, and another, PET-MAD, annealed them. VASP, in r²SCAN+rVV10 without spin, then relaxed each glass's atoms and volume at 0 K. The melts were cooled under a load, which was chosen to bring six trial glasses near their measured densities. So fast a quench leaves more disorder than a real glass has, and the composition may really crystallise or unmix.", "cells": 6, "density": {"method": "The volume that VASP's r²SCAN+rVV10 gave after the learned potential's quench.", "known_error": "It was about 4% under the measured density in 32 chalcogenide glasses and films.", "g_per_cm3": 3.23}, "thermal_conductivity": {"method": "Calculated by the harmonic theory of Allen and Feldman, in r²SCAN+rVV10 without spin, by our plane-wave PAW DFT code. That relaxed each cell's atoms again at its volume, to 0.003 eV/Å, and found its force constants by perturbation theory, at 300 eV and Γ. They were interpolated to 4×4×4 wavevectors, with the long-ranged forces of the Born charges. Those forces are left out in cell 1, where the filled and empty levels at that k-point, which may be a defect's, lie within 0.5 eV, and the levels there are smeared by 0.05 eV. A mode's diffusivity sums its couplings to the others by the heat flux, and we gave that sum's delta function a Gaussian's standard deviation of 0.61 to 0.62 meV, which is four spacings of the lower half of the modes. The modes have Bose–Einstein statistics, and the structure is frozen at every temperature. Anharmonicity, the long free paths of sound waves, any electrons' heat and a film's interfaces are left out.", "known_error": "It usually reads low, and it failed its check on changes. For about 35 chalcogenide glasses and films at room temperature, it gave a median of about 0.75 of the measured value, and 0.6 to 1.15 for eight in ten. Most bulk selenides read about 0.7, as did Ge₂Sb₂Te₅, the best-measured film, while one laboratory's films and two Te-rich glasses mostly read high. It followed the changes among bulk Ge–Ga–Se glasses, but among like tellurides it did worse than assuming none. Other temperatures are unchecked, and many such glasses soften or crystallise below 600 K.", "numerical_tests": "In tests on about ten chalcogenide cells, another k-point moved the value at 300 K by up to 4%, and the recommended 500 eV by about 1% at most. Leaving out the Born charges' forces lowered it by 2 to 6%. VASP's force constants, with our own sum, gave 7% more in one cell. Twice the atoms moved GeSe₂'s by −1 ± 3%.", "at_300_k_w_per_m_k": 0.208, "its_standard_error_over_the_cells": 0.007, "by_cell_at_300_k_w_per_m_k": {"1": 0.209, "2": 0.181, "3": 0.225, "4": 0.211, "5": 0.229, "6": 0.195}, "thermal_diffusivity_at_300_k_mm2_per_s": 0.159, "by_temperature_w_per_m_k": {"100 K": 0.161, "150 K": 0.183, "200 K": 0.196, "250 K": 0.203, "300 K": 0.208, "400 K": 0.214, "500 K": 0.216, "600 K": 0.218}}, "minimum_thermal_conductivity": {"method": "Cahill and Pohl's formula, for comparison, with the speeds of sound from Voigt's averages of VASP's r²SCAN+rVV10 elastic constants. For those a learned potential proposed how the ions follow a strain.", "known_error": "It reads high. For about 35 chalcogenides, the value at 300 K was a median 1.3 times the measured one, and 1.1 to 2.1 for eight in ten. Such cells' Young's moduli average about 14% under the measured ones, so the speeds are probably a little low.", "longitudinal_and_transverse_speeds_km_per_s": [3.47, 2.01], "at_300_k_w_per_m_k": 0.44, "at_high_temperature_w_per_m_k": 0.46}, "thermodynamics": {"method": "Our harmonic sums over the same r²SCAN+rVV10 modes of our DFT code, at constant volume.", "known_error": "They weren't checked against measurements. They leave out anharmonicity, expansion, the glass transition and the configurational entropy.", "heat_capacity_j_per_g_k": {"100 K": 0.234, "150 K": 0.305, "200 K": 0.353, "250 K": 0.384, "300 K": 0.405, "400 K": 0.429, "500 K": 0.441, "600 K": 0.449}, "vibrational_entropy_at_300_k_j_per_k_and_mole_of_atoms": 30.5, "zero_point_energy_mev_per_atom": 44.3}, "vibrations": {"method": "Our sums over the same harmonic r²SCAN+rVV10 modes and Allen–Feldman diffusivities of our DFT code, with the cells pooled. A participation ratio is 1 where all atoms share a mode's energy equally.", "known_error": "They weren't checked against measurements. In four cells of various glasses, VASP's wavenumbers agreed within about 5 cm⁻¹ (root mean square). So small a cell describes the lowest band poorly, and overstates a localised mode's participation ratio.", "columns": ["per cent of the modes", "their mean diffusivity in mm²/s", "per cent of the conductivity at 300 K", "their mean participation ratio at Γ", "per cent of the infrared intensity at Γ, by the Born charges of cells 2, 3, 4, 5 and 6"], "by_wavenumber_per_cm": {"0 to 50": [7.4, 0.446, 23.7, 0.26, 0.2], "50 to 100": [18.3, 0.239, 31.3, 0.31, 1.4], "100 to 150": [17.1, 0.174, 20.8, 0.38, 2.8], "150 to 200": [9.0, 0.112, 6.9, 0.34, 4.5], "200 to 250": [5.7, 0.071, 2.7, 0.23, 4.3], "250 to 300": [4.2, 0.06, 1.6, 0.24, 9.4], "300 to 350": [5.9, 0.062, 2.2, 0.2, 20.7], "350 to 400": [8.4, 0.085, 4.0, 0.2, 29.9], "400 to 450": [11.0, 0.079, 4.5, 0.21, 15.8], "450 to 500": [9.1, 0.047, 2.1, 0.15, 9.3], "500 to 550": [3.7, 0.012, 0.2, 0.06, 1.6], "550 to 600": [0.2, 0.0, 0.0, 0.03, 0.1]}}, "dielectric_response": {"method": "Perturbation theory in r²SCAN+rVV10 by our DFT code, on one shifted k-point, with the ions' part from the harmonic modes at Γ. One soft mode can dominate that part in a cell, so these are medians over cells 2, 3, 4, 5 and 6.", "known_error": "These weren't checked against measurements, and defect levels in a quenched cell's gap can inflate them. In 99 chalcogenide cells the electronic constant was a median 6% above that of a method in VASP, and the static one 9%. In cells 3 and 4, the program warned that the k-points may be too few for this response.", "electronic_dielectric_constant": 6.4, "static_dielectric_constant": 8.11, "mean_born_charges_e": {"Se": -1.33, "Si": 1.33}}, "run_times": ["r²SCAN+rVV10 relaxation, perturbation theory and Allen–Feldman sums in our DFT code (100 atoms): 715 s on 16 vCPUs (AMD EPYC).", "r²SCAN+rVV10 relaxation, perturbation theory with a field and Allen–Feldman sums in our DFT code, 5 runs (100 atoms): 588 to 840 s each on 16 vCPUs (AMD EPYC)."]}